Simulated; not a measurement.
{"property": "how strain changes a hop's barrier", "host": "monoclinic ZrO2", "formula": "ZrO2", "defect": "an interstitial S", "symbol": "S_i", "method": "Plane-wave PAW DFT, in a supercell of 144 sites with one k-point away from Γ, Gaussian smearing of 0.01 eV and no symmetry, at 0 K and without vibrations, dispersion or spin–orbit coupling. The starts are the lowest form and the highest saddle of the lowest path for long-range travel that a search with elastic bands had found in r²SCAN, without strain and with an older build. r²SCAN relaxed the atoms to 0.005 eV/Å without strain, and to 0.01 at each strain of the series. The saddle, to twice those forces, came from a minimum-mode search that tested its curvature and order once but not its ends, and was mostly followed by relaxations across that mode and our own Newton steps along it. HSE06 and PBEsol each moved the atoms again, without strain. Each method has its own lattice and elastic constants, and its cutoff's middle is 570 eV in r²SCAN, 510 eV in HSE06 and 510 eV in PBEsol. Each relaxed cell was searched for lower electronic states. A strained one starts from the unstrained structure and magnetic order, so another form may come lower under strain. Dipoles come from the stress less the perfect supercell's, averaged over the defect's own symmetry. Charged formation energies have Kumagai and Oba's correction, with r²SCAN's static permittivity and its slope in the strain. Their dipoles take the band edge's own slope, in place of the program's estimated offset. A barrier is a plain difference of energies.", "known_error": "This kind missed its check against measurements. The main methods missed five measured migration volumes, all small, by 93% of their mean size on average. Only one was in a host with a gap, germanium, where r²SCAN has the right sign but over twice the size. No saddle's anisotropy was checked. A migration volume can depend on the supercell's size, mostly in oxides and Ge. In r²SCAN a larger supercell changed 13 of 77 migration volumes by over 10% and 0.5 Å³, with a median of 19% among those. Ten of them were among the 32 in oxides, and two among the five in Ge.", "definitions": "Strain and stress are positive in tension. The conventional cell's a lies along x and its b in the plane of x and y, and tensors are listed as xx, yy, zz, yz, xz and xy. The elastic dipole is minus the formation energy's slope in the strain, with the atoms' chemical potentials fixed. The relaxation volume is that energy's slope in the pressure, where 1 Å³ is 6.24 meV/GPa. It's the crystal's change of volume at a fixed number of sites. An atom's listed neighbours are only its nearest, and may leave out bonds that are over about a tenth longer. A charged defect's values depend on where its electrons go, and have the Fermi level tied to the valence band's top unless they name the conduction band. Where a strain splits either edge, dipoles and slopes take its mean. The barrier is the saddle's energy over the lowest form's, which needn't lie beside it, and leaves out the defect's formation. The migration dipole is the saddle's less the mean over the lowest form's orientations, and a positive migration volume means that pressure raises the barrier. Under biaxial strain the crystal is a film on the named plane with a free face, and under uniaxial stress a bar along the named direction with free sides, both by linear elasticity.", "notes": ["Another saddle on the path lay within 0.15 eV of this one, and could become the highest under strain.", "This charge needn't be the stable one at a given Fermi level.", "Without strain, one such path runs only within one plane, or any equivalent one, and the search found none as low that spreads further.", "At a biaxial strain of -2% in r²SCAN, the saddle may have changed its form, as an atom moved 0.38 Å."], "host_crystal": {"space_group": "P2_1/c", "a_b_c_Å": {"r²SCAN": [5.153, 5.225, 5.33], "HSE06": [5.15, 5.197, 5.323], "PBEsol": [5.128, 5.211, 5.296]}, "β_in_r²SCAN_degrees": 99.4, "volume_per_atom_Å3": {"r²SCAN": 11.8, "HSE06": 11.71, "PBEsol": 11.63}, "bulk_modulus_GPa": {"r²SCAN": 176, "HSE06": 203, "PBEsol": 170}, "elastic_constants_in_r²SCAN_GPa": {"C11": 320, "C12": 175, "C13": 88, "C15": 48, "C22": 399, "C23": 166, "C25": -6, "C33": 248, "C35": 9, "C44": 86, "C46": -10, "C55": 89, "C66": 130}, "band_gap_eV": {"r²SCAN": 4.15, "HSE06": 5.3, "PBEsol": 3.59}, "gap_under_pressure_meV_per_GPa": {"r²SCAN": 0.8, "HSE06": -3.6, "PBEsol": 6.0}}, "lowest_form": {"charge": 2, "net_spin_μB": 0, "structure_in_r²SCAN": {"point_group_within_0.1_Å": "1", "in_words": "One S lies between the sites, with 2 O at 1.65 to 1.68 Å. The host's other largest moves are Zr by 0.36 Å.", "nearest_atoms_Å": ["S 0.00 0.00 0.00", "O 0.31 -1.50 -0.61", "O -0.07 0.85 -1.44", "Zr 2.00 -0.04 -1.41"]}, "Bader_charges_and_volumes_in_r²SCAN": "S +1.05 e and 11.3 Å³; the perfect host's O -1.34 e and 12.7 Å³; the perfect host's Zr +2.69 e and 10.0 Å³", "elastic_dipole_eV": {"r²SCAN": [12.7, 18.0, 9.0, -1.6, 0.2, 2.9], "HSE06": [13.3, 18.1, 11.0, -1.4, 0.1, 2.8], "PBEsol": [11.1, 16.9, 7.2, -1.6, 0.5, 2.8]}, "relaxation_volume_Å3": {"r²SCAN": 9.7, "HSE06": 10.1, "PBEsol": 8.5}, "relaxation_volume_with_the_Fermi_level_at_the_conduction_band_Å3": {"r²SCAN": 10.0, "HSE06": 9.0, "PBEsol": 10.4}}, "saddle": {"charge": 2, "net_spin_μB": 0, "structure_in_r²SCAN": {"point_group_within_0.1_Å": "1", "in_words": "One S lies between the sites, with 2 O at 1.61 to 1.63 Å. One Zr lies between the sites, with 6 O at 2.01 to 2.28 Å and 1 S at 2.50 Å. A site of Zr, which in the perfect crystal has 7 neighbours at a mean 2.16 Å, is empty, with 6 O at 2.12 to 2.36 Å and 1 O at 2.75 Å from its middle. The host's other largest moves are O by 0.50 Å and O by 0.34 Å.", "nearest_atoms_Å": ["Zr 0.66 0.30 -1.13", "S -0.48 -0.35 0.99", "O 0.38 -0.54 2.34", "O -1.91 -1.07 1.30", "O 1.66 1.06 0.44", "O 1.17 -1.61 -0.73", "O -0.87 1.64 -1.31", "O 1.84 1.82 -2.06", "O 1.36 -0.51 -3.03", "O -1.18 -0.96 -1.62", "O -1.61 1.92 1.55"]}, "Bader_charges_and_volumes_in_r²SCAN": "S +1.14 e and 13.1 Å³; Zr +2.56 e and 9.7 Å³", "elastic_dipole_eV": {"r²SCAN": [16.5, 36.1, 26.0, 4.2, -1.8, -3.2], "HSE06": [18.8, 35.8, 31.2, 3.5, -2.9, -3.3], "PBEsol": [14.8, 34.1, 22.9, 4.7, -0.9, -3.3]}, "relaxation_volume_Å3": {"r²SCAN": 20.6, "HSE06": 21.7, "PBEsol": 18.9}, "relaxation_volume_with_the_Fermi_level_at_the_conduction_band_Å3": {"r²SCAN": 20.9, "HSE06": 20.5, "PBEsol": 20.8}}, "hop": {"largest_moves_between_its_ends": "S by (0.1, -0.8, -0.4) Å", "barrier_eV": {"r²SCAN": 2.43, "HSE06": 2.34, "PBEsol": 2.5}, "migration_dipole_eV": {"r²SCAN": [3.8, 18.2, 17.1, 4.2, -2.0, -3.2], "HSE06": [5.5, 17.8, 20.2, 3.5, -3.0, -3.3], "PBEsol": [3.7, 17.2, 15.7, 4.7, -1.4, -3.3]}, "migration_volume_Å3": {"r²SCAN": 10.9, "HSE06": 11.5, "PBEsol": 10.4}, "slopes_of_the_barrier": {"meV_per_%_of_biaxial_strain": {"(0 0 1)": {"r²SCAN": -55, "HSE06": -54, "PBEsol": -61}}, "meV_per_%_of_strain_under_uniaxial_stress": {"[1 0 0]": {"r²SCAN": 37, "HSE06": 27, "PBEsol": 37}}}, "classical_rates_with_an_assumed_prefactor_of_1e13_per_s": {"at_400_°C": {"log10_of_hops_per_s": {"r²SCAN": -5.2, "HSE06": -4.5, "PBEsol": -5.7}, "factor_at_1_GPa_of_pressure": {"r²SCAN": 0.31, "HSE06": 0.29, "PBEsol": 0.33}, "range_of_the_methods_in_decades": 1.1}}}, "agreement_of_the_methods": "Each of the defect's volumes and slopes has 3 methods. Of the 7 that aren't close to zero, they agree on every sign, and their range is a median 13% of the largest size.", "series_in_r²SCAN": {"hydrostatic_pressure": {"volume_change_%": [-1.5, 0.0, 1.5], "pressure_GPa": [2.44, 0.0, -2.84], "lowest_form": {"mean_distance_from_S_to_its_2_nearest_O_Å": [1.663, 1.663, 1.662]}, "saddle": {"mean_distance_from_S_to_its_2_nearest_O_Å": [1.623, 1.621, 1.619]}, "barrier_eV": [2.587, 2.433, 2.225]}, "biaxial_strain_on_(0 0 1)": {"strain_%": [-2.0, -1.0, 0.0, 1.0, 2.0], "stress_GPa": [-7.99, -4.03, 0.0, 3.92, 7.67], "volume_change_per_unit_strain": 0.99, "lowest_form": {"mean_distance_from_S_to_its_2_nearest_O_Å": [1.658, 1.66, 1.663, 1.665, 1.667]}, "saddle": {"mean_distance_from_S_to_its_2_nearest_O_Å": [1.61, 1.617, 1.621, 1.624, 1.626]}, "barrier_eV": [2.439, 2.474, 2.433, 2.367, 2.283]}, "uniaxial_stress_along_[1 0 0]": {"strain_%": [-1.0, 0.0, 1.0], "stress_GPa": [-2.08, 0.0, 2.22], "volume_change_per_unit_strain": 0.52, "lowest_form": {"mean_distance_from_S_to_its_2_nearest_O_Å": [1.66, 1.663, 1.665]}, "saddle": {"mean_distance_from_S_to_its_2_nearest_O_Å": [1.623, 1.621, 1.618]}, "barrier_eV": [2.387, 2.433, 2.46]}}, "run_times": ["r²SCAN relaxation and search for lower states of the perfect supercell, in the DFT code (144 atoms): 147 s on 8 vCPUs (AMD EPYC).", "r²SCAN relaxation and search for lower states, in the DFT code (145 atoms): 205 s on 8 vCPUs (AMD EPYC).", "r²SCAN relaxations and searches for lower states under strain of the perfect supercell, in the DFT code, 3 runs (144 atoms): 333 to 593 s each on 8 vCPUs (AMD EPYC).", "r²SCAN relaxations and searches for lower states under strain, in the DFT code (145 atoms): 2,047 s on 8 vCPUs (AMD EPYC 9755).", "r²SCAN saddle search and search for lower states, in the DFT code (145 atoms): 1,424 s on 8 vCPUs (Intel Xeon).", "r²SCAN saddle searches and searches for lower states under strain, in the DFT code (145 atoms): 7,011 s on 8 vCPUs (Intel Xeon).", "HSE06 relaxation and search for lower states of the perfect supercell, in the DFT code (144 atoms): 37 s on one H200.", "HSE06 relaxation and search for lower states, in the DFT code (145 atoms): 33 s on one H100.", "HSE06 saddle search and search for lower states, in the DFT code (145 atoms): 115 s on one H100.", "PBEsol relaxation and search for lower states of the perfect supercell, in the DFT code (144 atoms): 89 s on 8 vCPUs (AMD EPYC).", "PBEsol relaxation and search for lower states, in the DFT code (145 atoms): 126 s on 8 vCPUs (AMD EPYC 9755).", "PBEsol saddle search and search for lower states, in the DFT code (145 atoms): 130 s on 8 vCPUs (Intel Xeon)."]}